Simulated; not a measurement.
{"formula": "Ba2BiFeS5", "space_group": "Pnma", "property": "a calculation that gave no result", "of": "relaxed structure and ground state", "method": {"name": "rev-vdW-DF2", "program": "VASP 6.6.1", "in_general": "The crystal is relaxed with density functional theory in VASP, a plane-wave PAW code, using rev-vdW-DF2, a nonlocal van der Waals functional, with spin. DFT starts from a learned potential's guess (PET-MAD or PET-OMat) where that lies near the starting structure, and from the starting structure too where the guess goes far. A few collinear magnetic orders are tried wherever a moment survives, and the relaxation keeps the starting symmetry unless such an order lowers it. All this is at 0 K, for perfectly ordered crystals, without zero-point energy, spin–orbit coupling or a Hubbard U. VASP gives the energies, forces and stresses, and our own optimiser moves the atoms and the cell, with the stress corrected for the finite cutoff."}, "notes": ["Its times may leave out other runs that it had begun."], "structure": {"relaxed_in": null, "starting_structure": "a measured one from the Crystallography Open Database", "before_relaxation": {"space_group": "Pnma", "cell": {"a": 12.121, "b": 8.913, "c": 8.837}, "sites": [["Ba", "8d", 0.1774, 0.0089, 0.1166], ["Bi", "4c", 0.4827, 0.25, 0.9673], ["Fe", "4c", 0.4052, 0.25, 0.3279], ["S", "4c", 0.0054, 0.25, 0.963], ["S", "4c", 0.2249, 0.25, 0.3835], ["S", "4c", 0.2854, 0.25, 0.8737], ["S", "8d", 0.0552, 0.5457, 0.6815]]}}, "notes_on_the_results": {"notes": ["It was stopped before it finished."]}, "run_times": {"this_calculation": ["The learned potential PET-OMat, first guess at the structure, which DFT may not use (36 atoms): 11 s on 4 vCPUs (AMD EPYC).", "VASP, rev-vdW-DF2 single point, 17 runs: from 4.5 min (36 atoms, 18 k-points, light settings) to 2.4 h (72 atoms, 12 k-points, spin-polarised) on 32 vCPUs, summing to 7.3 h.", "The learned potential PET-OMat, finite-difference Hessian to precondition DFT's relaxation, 2 runs: 12 s (36 atoms) and 19 s (72 atoms) on 4 vCPUs (AMD EPYC).", "VASP, rev-vdW-DF2 relaxation, 2 runs (spin-polarised): 46 min (36 atoms, 18 k-points, 5 steps) and 2.0 h (72 atoms, 9 k-points, 4 steps) on 32 vCPUs (AMD EPYC).", "VASP, rev-vdW-DF2 single point with band energies, unfinished (72 atoms, 12 k-points, spin-polarised): 10 h on 32 vCPUs (Intel Xeon).", "Together these used 643 vCPU-hours."]}}